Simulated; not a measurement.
{"formula": "Cs2Rb3KBr6", "space_group": "C2/m", "property": "refractive index and optical absorption", "method": {"name": "r²SCAN+rVV10 by independent particles, moved to HSE06's gap, without excitons, local fields, phonons or spin–orbit coupling", "program": "dft", "known_error": "In our tests on 54 crystals with direct gaps over 1.2 eV, it missed the refractive index measured below the gap by 3% on average, while Abbe numbers were about a quarter too high, and absorption near the edge was often only half the measured."}, "notes": ["The onsets rest on HSE06's gap, which is too narrow in such halides, and leave out excitons, which lower a real edge and so take back part of that error. In our tests on five, that gap lay from 1.5 eV under the measured edge of absorption to 0.3 above it.", "The remaining notes are on the crystal's structure and ground state.", "The gap of a halide in r²SCAN+rVV10 is typically 25 to 35% too narrow, by our tests."], "caution": "Some of these results are doubtful; see the notes after them.", "structure": {"cell": {"a": 21.357, "b": 4.888, "c": 9.842, "beta": 103.31}, "sites": [["Cs", "4i", 0.3346, 0, 0.1666], ["Rb", "2a", 0, 0, 0], ["Rb", "4i", 0.3318, 0, 0.6619], ["K", "2c", 0, 0, 0.5], ["Br", "4i", 0.163, 0, 0.0956], ["Br", "4i", 0.1626, 0, 0.5723], ["Br", "4i", 0.4956, 0, 0.7384]], "relaxed_in": "r²SCAN+rVV10", "starting_structure": "a calculated one from the Alexandria database"}, "values": {"refractive_index_at_long_wavelengths": 1.61, "electronic_permittivity": 2.59, "refractive_index_at_589_nm": 1.63, "birefringence_at_long_wavelengths": 0.001, "birefringence_at_589_nm": 0.001, "abbe_number": 38, "onset_of_direct_absorption_at_1_per_μm_eV": 5.53, "onset_above_band_gap_eV": 0.02, "onset_of_direct_absorption_at_10_per_μm_eV": 6.35, "direct_absorption_at_589_nm_per_μm": 0, "efficiency_of_an_ideal_solar_cell_0.5_μm_thick_by_direct_absorption_percent": 0.0}, "ground_state": {"method": "r²SCAN+rVV10", "program": "dft", "energy_above_hull_meV_per_atom": 26, "magnetic_order": "none"}, "notes_on_the_results": {"notes": ["Every transition is moved up by 0.67 eV, which makes the least direct gap 5.51 eV, as in HSE06. That is also its band gap.", "The transition across r²SCAN+rVV10's least direct gap, at Γ, is allowed: its Kane energy 2|p|²/m is 6.65 eV, as a mean over polarisations. That is summed over the 3 transitions within about 0.03 eV of the lowest.", "The polarisations' onsets lie close together: their spread, from where one reaches 1 per μm to where all do, is 0.01 eV.", "Up to 13 eV, the mean ε₂, smoothed by 0.1 eV, has peaks of 3.6 at 8.2 eV and 3.6 at 9.9 eV.", "Spin–orbit coupling, which is left out, narrows the least direct gap by 0.17 eV, and may move the onsets by as much."]}, "run_times": {"this_property": ["HSE06 single point with band energies (12 atoms, 15 k-points, bands at 5 k-points): 8 s on 16 vCPUs (AMD EPYC).", "r²SCAN+rVV10 single point with independent-particle optics (12 atoms, 36 k-points, 131 bands, k·p interpolation between the k-points): 62 s on 4 vCPUs (Intel Xeon).", "r²SCAN+rVV10 single point with independent-particle optics (12 atoms, 36 k-points, 1 k-point for the optics, 44 empty bands): 47 s on 4 vCPUs (Intel Xeon).", "Together these used 9.4 vCPU-minutes."]}}